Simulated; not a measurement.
{"formula": "Y2MgF8", "space_group": "C2/m", "property": "relaxed structure and formation energy", "method": {"name": "r²SCAN", "program": "dft", "known_error": "On oxides and halides in our tests, it missed measured formation enthalpies by 0.07 eV per atom and volumes by 1% on average. Its competing phases and elements may have used one too. Put on one zero, their energies agreed within 0.13 meV per atom in nine of ten, but about one magnetic run in fifty ended in another state."}, "notes": ["A learned potential took the relaxation's first steps, and DFT finished it. No distortion of lower symmetry was looked for, except any that an order of spins or orbitals brings, so the crystal may be unstable against one.", "The hull is built from a list of measured and predicted phases of these elements, in the same method. Most of those were relaxed by a learned potential and then loosely by DFT, which in a few left the potential's cell as it was.", "In our tests the cohesive energies of 22 transition metals missed by 0.4 eV per atom on average, and a compound carries its elements' errors in proportion.", "A label such as F1 counts that element's sites, in the structure's order.", "The formation energy is relative to hcp Y (ferromagnetic in r²SCAN, unlike the real metal; the moments lower that metal by about 40 meV per Y atom), hcp Mg and F₂ molecules.", "The gap of a halide in r²SCAN is typically 25 to 35% too narrow, by our tests."], "caution": "Some of these results are doubtful; see the notes after them.", "structure": {"cell": {"a": 9.401, "b": 7.015, "c": 4.549, "beta": 108.85}, "sites": [["Y", "4i", 0.3238, 0, 0.6205], ["Mg", "2a", 0, 0, 0], ["F", "4i", 0.1328, 0, 0.7631], ["F", "4i", 0.4191, 0, 0.2003], ["F", "8j", 0.1432, 0.1909, 0.2663]], "relaxed_in": "r²SCAN", "before_relaxation": {"source": "a calculated one from the Alexandria database", "space_group": "C2/m", "cell": {"a": 9.503, "b": 7.096, "c": 4.631, "beta": 108.65}, "sites": [["Y", "4i", 0.3238, 0, 0.6188], ["Mg", "2a", 0, 0, 0], ["F", "4i", 0.1344, 0, 0.7665], ["F", "4i", 0.4207, 0, 0.2037], ["F", "8j", 0.1433, 0.1909, 0.2684]]}}, "values": {"formation_energy_eV_per_atom": -4.267, "energy_above_hull_meV_per_atom": 41, "cohesive_energy_eV_per_atom": 5.81, "band_gap_eV": 8.19, "gap_is_direct": false, "least_direct_gap_eV": 8.2, "density_g_per_cm3": 4.14, "volume_Å3_per_atom": 12.9, "magnetic_order": "none", "dimensions_of_bonding": 3, "is_polar": false, "nearest_neighbours_Å": {"Mg–F": 1.89, "Y–F": 2.1}, "neighbours": {"Y": "8 F at 2.10 to 2.50 Å [distorted YF₈ triangular dodecahedron]", "Mg": "6 F (2 at 1.89 and 4 at 2.00 Å) [MgF₆ octahedron, angles 84 to 96°]", "F1": "1 Mg at 1.89 Å and 1 Y at 2.10 Å", "F2": "3 Y (1 at 2.29, 1 at 2.36 and 1 at 2.50 Å)", "F3": "1 Mg at 2.00 Å and 2 Y at 2.23 and 2.35 Å"}, "shortest_distances_of_other_pairs_Å": {"Y–Mg": 3.42, "Y–Y": 3.8}, "lowest_mixture_of_other_formulas": [{"formula": "YF3", "space_group": "Pnma", "share_of_atoms": 0.727, "formation_energy_eV_per_atom": -4.486, "structure_is_from": "the Materials Project"}, {"formula": "MgF2", "space_group": "P4_2/mnm", "share_of_atoms": 0.273, "formation_energy_eV_per_atom": -3.835, "structure_is_from": "the Materials Project"}], "energy_above_that_mixture_meV_per_atom": 41}, "notes_on_the_results": {"notes": ["Through its 8 F, Y shares edges with 4 Y and 1 Mg, and corners with 2 Y and 3 Mg. Through its 6 F, Mg shares edges with 2 Y, and corners with 6 Y.", "Learned potentials relaxed some other structures of this formula and put them higher, and DFT didn't calculate them, so one may still be lower.", "The relaxed crystal is itself among the listed phases, one from Alexandria.", "No moments survive from a start with parallel spins.", "The band gap is indirect, from a point near k = (0, 0.5, 0) to Γ. The least direct gap lies at Γ. Here k is in the reciprocal axes of the conventional cell."]}, "run_times": {"relaxation_and_ground_state": ["The learned potential PET-MAD, first guess at the structure, which DFT may not use (11 atoms): 15 s on 4 vCPUs (AMD EPYC).", "r²SCAN single point, 2 runs (11 atoms): 7 s (75 k-points, spin-polarised) and 11 s (256 k-points) on 4 vCPUs (AMD EPYC).", "r²SCAN relaxation (11 atoms, 75 k-points, 5 steps): 11 s on 4 vCPUs (AMD EPYC).", "r²SCAN single point with band energies (11 atoms, 75 k-points, bands at 133 k-points): 6 s on 16 vCPUs (AMD EPYC).", "r²SCAN single point with band energies (11 atoms, 75 k-points, bands at 29 k-points): 8 s on 4 vCPUs (AMD EPYC).", "Together these used 5.1 vCPU-minutes."]}}